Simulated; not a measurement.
{"material": "amorphous Si₄₈Ge₂₀Al₁₇Ca₁₅ oxide", "family": "silicate glasses and oxynitrides", "design": {"base": "Si", "second": "Al", "second_percent": 17, "third": "Ca", "third_percent": 15, "fourth": "Ge", "fourth_percent": 20, "nitrogen": 0}, "nominal_atomic_percent": {"Al": 6.15, "Ca": 5.42, "Ge": 7.23, "O": 63.83, "Si": 17.36}, "method": "One cell of this glass, which learned potentials quenched from the melt and DFT then relaxed. One cell's values scatter about the glass's. Springs kept the hot anions from pairing. So fast a quench leaves more disorder than a real glass has, and the composition may really crystallise or unmix. VASP then calculated the cells in r²SCAN+rVV10 at one k-point, without spin. A cell counts as relaxed if no force is over 0.15 eV/Å. A learned potential proposes how the ions follow a strain or a field, and directions in which it slides are pinned. That can leave one cell's modulus a fifth too high. The moduli are Voigt's averages, an upper bound. Neighbours are counted within 1.32 times the cation's usual distance to its three nearest anions, and their means are over the cations. The mean bond length averages each kind of bond's median. The formation energy is from the elements' crystals and molecules, whose runs had their own cutoff and k-meshes, with no correction. The electrons' responses are plain r²SCAN's. The spectrum is of independent electrons on a finer mesh, with the empty bands raised by HSE06's shift. Tauc's line is fitted where α is 30,000 to 200,000 per cm, and no gap is given where it ends well below the cells' lowest transitions. The index is at 633 nm, from ε∞ in a finite field, with that spectrum's dispersion.", "check_against_measurements": {"summary": "Against measurements on dense films and bulk glasses of oxides and oxynitrides, this method's mean error, and its root-mean-square error in a change, were: density 1% low and 5% (45 cases); Young's modulus 18% low and 21% (29 cases); index 1% high and 3% (34 cases); dielectric constant κ 3% low and 37% (76 cases); Tauc gap 13% low and 23% (31 cases, and 1 with no value). Over amorphous materials of all sorts, they were 1% high and 2% for 50 bond lengths, and 1% high and 13% for 53 coordination numbers. No formation energy or thermal conductivity was compared.", "properties": {"density": {"bar": "met", "least_change_taken_as_resolved": "12%"}, "Young's modulus": {"bar": "missed, with an error in a change of 21% (23% among films), against a bar of 11% and 64% for predicting no change", "least_change_taken_as_resolved": "26%"}, "refractive index": {"bar": "missed, with an error in a change of 4.1% among films, against a bar of 3.5% and 19% for predicting no change", "least_change_taken_as_resolved": "7%"}, "dielectric constant κ": {"bar": "missed, with an error in a change of 37% (45% among films), against a bar of 15% and 90% for predicting no change", "least_change_taken_as_resolved": "45%"}, "Tauc gap": {"bar": "missed, with an error in a change of 23%, against a bar of 9% and 39% for predicting no change", "least_change_taken_as_resolved": "26%"}, "mean bond length": {"bar": "missed, with an error in a change of 2.7% among films, against a bar of 2% and 22% for predicting no change", "least_change_taken_as_resolved": "4%"}, "mean coordination number": {"bar": "missed, with an error in a change of 13% (15% among films), against a bar of 10% and 69% for predicting no change", "least_change_taken_as_resolved": "17%"}}}, "atoms_in_the_cell": {"Al": 6, "Ca": 5, "Ge": 7, "O": 62, "Si": 17}, "density_g_per_cm3": 2.895, "youngs_modulus_gpa": 67.509, "mean_coordination": 4.343, "mean_bond_length_angstrom": 1.838, "formation_energy_ev_per_atom": -2.805, "static_dielectric_constant": 6.768, "refractive_index": 1.582, "tauc_gap_ev": 5.881, "bulk_modulus_gpa": 50.877, "shear_modulus_gpa": 26.394, "electronic_dielectric_constant": 2.468, "hse06_gap_between_levels_at_gamma_ev": 5.103, "failures": [], "structure_from_the_learned_potential": {"cubic_cell_side_angstrom": 11.021, "positions_angstrom": {"Al": [[2.423, 2.856, 8.751], [3.627, 3.16, 3.532], [6.471, 3.862, 4.272], [4.474, 8.11, 6.207], [10.918, 5.164, 5.556], [1.335, 8.335, 10.232]], "Ca": [[1.621, 4.431, 1.346], [9.058, 10.779, 3.551], [3.467, 6.332, 9.441], [7.873, 7.374, 5.087], [7.416, 1.562, 0.067]], "Ge": [[1.529, 10.698, 5.39], [8.097, 7.924, 1.63], [5.651, 0.163, 8.608], [10.012, 10.081, 0.345], [6.53, 6.873, 8.311], [0.982, 7.91, 4.137], [4.289, 3.637, 6.523]], "O": [[0.295, 0.812, 4.751], [7.648, 8.168, 8.658], [8.059, 4.383, 10.697], [3.932, 0.097, 8.467], [6.05, 5.826, 9.669], [0.713, 2.236, 0.362], [10.938, 8.65, 0.137], [3.376, 2.495, 7.337], [2.0, 8.014, 2.769], [6.857, 7.781, 2.892], [0.72, 9.146, 5.302], [3.852, 9.65, 1.961], [1.996, 9.464, 9.133], [8.313, 9.599, 5.334], [1.132, 6.846, 9.309], [10.38, 7.798, 3.515], [9.498, 2.383, 10.007], [10.913, 5.589, 7.215], [6.101, 5.529, 3.842], [0.843, 2.136, 8.754], [4.952, 7.246, 7.722], [1.739, 0.11, 7.033], [9.551, 5.705, 4.54], [3.366, 2.565, 10.194], [2.736, 7.868, 0.254], [7.18, 0.39, 2.013], [3.032, 4.847, 3.625], [8.903, 6.404, 1.919], [7.268, 7.98, 0.122], [3.607, 3.069, 1.783], [4.875, 3.257, 4.873], [10.456, 4.815, 9.643], [8.368, 3.877, 8.138], [1.314, 6.33, 4.996], [8.462, 10.238, 10.393], [3.776, 7.175, 4.915], [6.493, 10.797, 7.1], [3.278, 5.058, 6.288], [3.271, 9.13, 6.821], [6.39, 5.716, 1.278], [10.833, 0.104, 10.152], [0.271, 3.521, 5.267], [2.868, 10.474, 4.281], [2.08, 0.55, 1.991], [4.402, 7.081, 2.185], [1.963, 4.583, 8.722], [10.453, 0.295, 1.697], [5.703, 3.522, 0.104], [2.45, 2.232, 4.402], [6.627, 2.63, 3.085], [4.6, 0.944, 2.954], [6.609, 0.322, 4.549], [5.74, 4.074, 7.421], [7.605, 3.829, 5.569], [5.94, 9.813, 9.734], [0.418, 2.495, 2.813], [0.268, 5.457, 2.53], [6.351, 1.536, 9.271], [5.939, 8.777, 5.53], [3.507, 5.007, 0.134], [7.412, 6.026, 7.03], [9.035, 9.346, 1.808]], "Si": [[0.597, 5.466, 8.649], [7.36, 9.118, 9.984], [0.698, 1.326, 1.711], [6.246, 1.043, 3.119], [6.542, 4.905, 10.937], [4.051, 3.498, 0.266], [11.012, 1.674, 9.984], [5.836, 6.497, 2.578], [6.828, 10.148, 5.674], [7.297, 4.351, 7.032], [2.946, 5.82, 4.895], [3.34, 10.932, 2.801], [2.745, 10.166, 7.927], [0.856, 2.341, 4.402], [3.26, 8.145, 1.754], [9.127, 3.916, 9.559], [10.052, 6.234, 3.048]]}}, "structure_relaxed_by_dft": {"cubic_cell_side_angstrom": 11.031, "positions_angstrom": {"Al": [[2.425, 2.856, 8.762], [3.637, 3.167, 3.534], [6.483, 3.869, 4.274], [4.469, 8.117, 6.217], [10.921, 5.174, 5.559], [1.341, 8.34, 10.24]], "Ca": [[1.646, 4.449, 1.378], [9.076, 10.793, 3.571], [3.465, 6.329, 9.452], [7.873, 7.383, 5.091], [7.422, 1.548, 0.064]], "Ge": [[1.547, 10.709, 5.4], [8.095, 7.939, 1.63], [5.663, 0.178, 8.608], [10.023, 10.086, 0.358], [6.532, 6.876, 8.319], [0.98, 7.917, 4.131], [4.289, 3.64, 6.523]], "O": [[0.311, 0.816, 4.757], [7.654, 8.171, 8.666], [8.069, 4.39, 10.713], [3.94, 0.108, 8.482], [6.06, 5.827, 9.681], [0.71, 2.242, 0.364], [10.959, 8.656, 0.144], [3.383, 2.495, 7.35], [1.994, 8.016, 2.759], [6.853, 7.793, 2.894], [0.727, 9.16, 5.295], [3.859, 9.649, 1.962], [2.007, 9.478, 9.151], [8.308, 9.601, 5.319], [1.133, 6.855, 9.313], [10.385, 7.806, 3.511], [9.507, 2.385, 10.017], [10.931, 5.602, 7.218], [6.108, 5.538, 3.856], [0.85, 2.131, 8.766], [4.949, 7.24, 7.722], [1.742, 0.115, 7.047], [9.554, 5.715, 4.545], [3.366, 2.564, 10.203], [2.741, 7.865, 0.25], [7.203, 0.394, 2.014], [3.029, 4.853, 3.619], [8.898, 6.413, 1.92], [7.253, 7.993, 0.123], [3.624, 3.066, 1.788], [4.884, 3.265, 4.873], [10.463, 4.82, 9.645], [8.369, 3.887, 8.151], [1.305, 6.331, 4.994], [8.471, 10.241, 10.405], [3.762, 7.187, 4.927], [6.509, 10.805, 7.107], [3.267, 5.054, 6.284], [3.276, 9.153, 6.829], [6.394, 5.715, 1.287], [10.844, 0.104, 10.176], [0.256, 3.526, 5.27], [2.882, 10.493, 4.282], [2.095, 0.553, 1.985], [4.401, 7.081, 2.193], [1.963, 4.583, 8.733], [10.479, 0.291, 1.714], [5.712, 3.518, 0.106], [2.463, 2.251, 4.419], [6.628, 2.636, 3.087], [4.613, 0.939, 2.945], [6.604, 0.326, 4.555], [5.739, 4.086, 7.424], [7.614, 3.816, 5.576], [5.946, 9.833, 9.739], [0.441, 2.502, 2.818], [0.255, 5.457, 2.527], [6.372, 1.554, 9.265], [5.935, 8.782, 5.544], [3.52, 5.006, 0.136], [7.413, 6.028, 7.03], [9.037, 9.364, 1.814]], "Si": [[0.598, 5.473, 8.658], [7.364, 9.129, 9.99], [0.708, 1.329, 1.714], [6.258, 1.045, 3.119], [6.547, 4.906, 10.954], [4.059, 3.492, 0.267], [11.021, 1.673, 9.995], [5.839, 6.503, 2.586], [6.827, 10.155, 5.674], [7.302, 4.352, 7.037], [2.936, 5.826, 4.894], [3.354, 10.94, 2.796], [2.753, 10.184, 7.944], [0.864, 2.349, 4.411], [3.264, 8.146, 1.752], [9.133, 3.919, 9.572], [10.051, 6.239, 3.047]]}}, "run_times": ["melt and quench on the learned potential PET-MAD-S 1.6 (with VASP's single points, to correct its pressure), 6 runs (97 to 100 atoms): 4,490 to 6,568 s each on 4 vCPUs (AMD EPYC, Intel Xeon).", "r²SCAN+rVV10 relaxation in VASP, 6 runs (97 to 100 atoms): 379 to 1,520 s each on 16 vCPUs (AMD EPYC, Intel Xeon).", "r²SCAN response to a field in VASP, 4 runs (97 to 99 atoms): 1,284 to 2,592 s each on 16 vCPUs (AMD EPYC, Intel Xeon).", "r²SCAN response to a field in VASP (again, by damped steps, as the Born charges had missed their sum rule), 2 runs (97 atoms): 1,370 to 2,279 s each on 16 vCPUs (AMD EPYC, Intel Xeon).", "r²SCAN+rVV10 force constants in VASP, 4 runs (97 to 99 atoms): 1,025 to 1,578 s each on 16 vCPUs (AMD EPYC, Intel Xeon).", "r²SCAN+rVV10 elastic constants in VASP, 6 runs (97 to 100 atoms): 1,609 to 2,922 s each on 16 vCPUs (AMD EPYC, Intel Xeon).", "HSE06 levels in VASP, 4 runs (97 to 99 atoms): 178 to 312 s each on 16 vCPUs (AMD EPYC, Intel Xeon).", "r²SCAN optical spectrum in VASP, 4 runs (97 to 99 atoms): 532 to 893 s each on 16 vCPUs (AMD EPYC)."]}